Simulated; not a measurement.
{"fragment": "Ti(NH2)(HI)I2", "formula": "TiH3NI3", "face": "TiN(100)", "about": "Part of a network of reactions for the thermal atomic layer deposition of TiN on itself. The slab was cut from the crystal at rev-vdW-DF2's lattice (a = 4.230 Å), and is 6.4 Å thick, with its lowest 50% of atoms held and N and Ti outermost. In rev-vdW-DF2 it had the lowest surface energy of 6 endings with the film's own formula, of 6 low-index faces that aren't polar, each in its smallest cell. In rev-vdW-DF2's tests of this slab with Cl, CO and an adatom, a finer k-mesh than the energies' moved an energy of adsorption by up to 0.03 eV (1.4%), a wider cell (where the site was the same) by 0.010 eV (0.5%), and more held layers by 0.12 eV (6.2%), where the percentages are of those energies' mean size. Its low work function can bring the program's warning of density in the vacuum, but 7.5 Å more vacuum moved the energies of NH₃, NH₂ and Br by under 0.001 eV (0.1% of their binding). Vibrations are taken on a rigid slab, so by the reduced mass the stretch of a bond to one of its N, other than H's, can be a quarter or more too low.", "method": "Plane-wave PAW DFT. rev-vdW-DF2 made the structures and vibrations, from starts that learned potentials proposed, and r²SCAN+rVV10, optB88-vdW and RPBE are single points on those structures. optB88-vdW is close kin to rev-vdW-DF2, so their agreement shows little, and RPBE has no dispersion, so it binds large fragments too weakly. A star marks what is adsorbed. Each fragment is alone in its cell on a clean face, where a film that grows is crowded and rough. Energies are electronic, with no zero-point energy unless they say so. The slab is Ti48N48, with its lowest 48 atoms held, in a cell of 1.07 nm² by 25 Å, with a dipole correction. Its k-mesh is 2×2 shifted for structures and 3×3 for energies, which are extrapolated from a Gaussian smearing of 0.2 eV. Each energy had a search for lower electronic states. rev-vdW-DF2's also tested for a magnet, and the other methods have spin only where it found one. Free molecules and solids were relaxed in rev-vdW-DF2 too, in cells and meshes of their own, and each method has one cutoff for them and the slab. Atoms count as bonded within 1.22 times the sum of their covalent radii plus 0.1 Å, and hollows of different stacking aren't told apart. Wavenumbers are with the slab held still, so by the reduced mass the stretch of a bond to one of its atoms is too low, by up to about half where that atom is much the lighter.", "search": "The learned potential PET-MAD relaxed 112 starts, which were made by docking it at random sites. It then tried 96 changes to the lowest. Another learned potential relaxed 144 more starts. DFT relaxed 2 of the proposed structures.", "known_errors": ["Against 9 binding energies of H, O and small molecules on Ru, Rh and Ir, derived from measurements, the mean absolute error was 0.33 eV (29% of the mean size) in rev-vdW-DF2, 0.49 (43%) in r²SCAN+rVV10, 0.33 (29%) in optB88-vdW and 0.29 (25%) in RPBE. In rev-vdW-DF2, all of them were too strong. RPBE's error is mostly that of NH₃ and two alkanes, which it binds too weakly or not at all. In rev-vdW-DF2, 7 differences between them of over 0.2 eV (0.61 on average) were 25% off, and 100% had the right sign. So rev-vdW-DF2 missed our pass mark (0.2 eV and 25%, with differences under 50% off and 85% right in sign). Trends between faces are barely tested. No measured case had a halogen, a precursor or a large ligand, or was on Mo or a compound.", "In all 26 whole reactions that were checked against tabulated enthalpies (of metal halides, carbonyls and RuO₄), all four methods put the way from the gaseous precursor to the film too far uphill, by a mean 1.6 to 1.9 eV a molecule (47% to 57% of the mean size). Their spread doesn't show this error, and how it's shared among the steps is unknown.", "A random 75 early fragments were searched again, about three times as hard and from another seed. In rev-vdW-DF2 that found a state over 0.1 eV lower (3% of a mean formation energy) in 6 of them, by at most 0.8 eV. The larger ones among them had had about 50 to 65 starts on PET-MAD, where later ones have 112."], "first_starts_that_became_something_else_on_PET-MAD": {"Ti(NH2)I3* + H*": 68, "Ti(NH2)I2* + HI*": 20, "Ti(NH2)I2* + H* + I*": 9, "TiH(NH2)I2* + I*": 2, "others": 1}, "formation_energy_eV": {"reaction": "Ti(solid) + 3 HI(g) + NH3(g) → Ti(NH2)(HI)I2* + 1.5 H2(g)", "rev-vdW-DF2": -5.77, "r²SCAN+rVV10": -6.49, "optB88-vdW": -6.15, "RPBE": -3.64, "range": "2.85 eV, 52% of their mean size (0.72 eV without RPBE)", "signs": "agree"}, "in_rev-vdW-DF2": {"bonded": "Ti to 1 N and 4 Ti; I to 1 Ti (×3); N to 1 Ti", "bonds_to_the_slab_Å": {"Ti1–N(s)": [1.95], "Ti1–Ti(s)": [2.91, 3.04, 3.04, 3.14], "I2–Ti(s)": [3.2], "I4–Ti(s)": [3.02], "I5–Ti(s)": [3.02], "N6–Ti(s)": [2.16]}, "own_bonds_Å": {"I2–H3": 1.66, "Ti1–I4": 2.72, "Ti1–I5": 2.72, "Ti1–N6": 2.03, "N6–H7": 1.02, "N6–H8": 1.02}, "bader_charge_e": -0.29, "bader_charges_e": {"Ti1": 1.51, "I2": 0.04, "H3": -0.07, "I4": -0.6, "I5": -0.6, "N6": -1.25, "H7": 0.35, "H8": 0.35}, "work_function_eV": {"clean": 3.17, "with_it": 3.56}, "d_band_centre_of_the_bonded_atoms_when_clean_eV": 0.79, "moment_of_the_cell_μB": 0.55, "largest_move_of_a_slab_atom_Å": 0.16, "wavenumbers_cm-1": "24 25 46 51 53 55 66 72 106 132 192 237 260 297 325 361 523 538 637 642 1471 1972 3347 3428", "structure_Å": "Ti1 0.00 0.00 2.04; I2 3.31 0.66 2.88; H3 2.65 0.52 4.39; I4 0.68 -2.47 2.94; I5 -0.32 2.55 2.94; N6 -1.98 -0.40 2.16; H7 -2.57 0.34 2.57; H8 -2.25 -1.30 2.57; Ti(s) -0.33 2.18 -0.05; Ti(s) -2.04 -0.41 0.00; Ti(s) 0.53 -2.14 -0.05; Ti(s) 2.23 0.45 -0.13; N(s) 0.10 0.02 0.09"}, "doubts": ["Some of these results are doubtful; see the notes after them."], "notes_on_the_results": {"doubts": ["In DFT 1 of its 2 starts didn't stay whole, and the lowest of those became Ti(NH2)I3* + H*, so this minimum may be a high and short-lived one, whose energy is no guide to how strongly the face binds it."]}, "run_times": ["a search for a fragment's poses with the learned potential PET-MAD (104 atoms): 967 s on 16 vCPUs (AMD EPYC).", "relaxations with a learned potential, and not DFT (104 atoms): 23 s on one shared H100.", "rev-vdW-DF2 relaxation of a slab, 3 runs (96 to 104 atoms): 72 to 1,041 s each on 16 vCPUs (AMD EPYC, Intel Xeon).", "rev-vdW-DF2 single point on a slab, with a search for lower electronic states, 2 runs (96 atoms): 53 to 339 s each on 16 vCPUs (AMD EPYC, Intel Xeon).", "r²SCAN+rVV10 single point on a slab, with a search for lower electronic states (96 atoms): 141 s on 16 vCPUs (AMD EPYC).", "optB88-vdW single point on a slab, with a search for lower electronic states (96 atoms): 53 s on 16 vCPUs (AMD EPYC).", "RPBE single point on a slab, with a search for lower electronic states (96 atoms): 125 s on 16 vCPUs (Intel Xeon).", "rev-vdW-DF2 single point on a slab, with a search for lower electronic states (104 atoms): 295 s on 32 vCPUs (Intel Xeon).", "rev-vdW-DF2 force constants of an adsorbate by finite differences in the DFT code, 2 runs (104 atoms): 793 to 911 s each on 16 vCPUs (AMD EPYC, Intel Xeon).", "r²SCAN+rVV10 single point on a slab, with a search for lower electronic states (104 atoms): 662 s on 32 vCPUs (Intel Xeon).", "optB88-vdW single point on a slab, with a search for lower electronic states (104 atoms): 501 s on 32 vCPUs (Intel Xeon).", "RPBE single point on a slab, with a search for lower electronic states (104 atoms): 269 s on 32 vCPUs (Intel Xeon)."]}